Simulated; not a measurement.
{"formula": "FeTa2S4", "space_group": "P-3m1", "property": "electric field gradients and quadrupole couplings", "method": {"name": "r²SCAN+rVV10", "program": "dft", "known_error": "In our tests on 74 crystals, none a known magnet or with a U, 83 quadrupole couplings lay typically 10% from the measured ones, but small ones can be far off, and in four salts with nearly degenerate d orbitals Fe's Mössbauer splittings were mostly 1.6 to 3 times too large."}, "notes": ["The gradients are for atoms at rest. Vzz is the tensor's principal value of largest size. A coupling is the size of eQVzz/h, for the isotope's tabulated quadrupole moment Q (Stone, IAEA, INDC(NDS)-0833, 2021). A site's number counts its element's sites in the structure's order.", "Spin–orbit coupling is left out, which can move the gradients at and beside Ta. In our tests it moved some heavy elements' by next to nothing, and Bi's in Bi₂Se₃ by over half.", "The gradients are those of the magnetic state, whose order, uneven filling of the orbitals or slight distortion can give a site a gradient or an asymmetry that the structure's symmetry forbids. Where it makes a site's atoms differ, the largest is given. An NQR line leaves out the hyperfine field of that order, which would split it.", "The remaining notes are on the crystal's structure and ground state.", "Without a U, r²SCAN+rVV10 can turn an insulating sulfide or selenide with moments into a metal, as r²SCAN did GaV₄S₈ in our tests, though most such metals had no gap in HSE06 either.", "r²SCAN+rVV10 can give a metal moments that are too large, or that the real one lacks, and can choose the wrong order.", "r²SCAN puts the magnetic metals Cr, Fe and Co too low in energy beside many of their compounds, so this crystal's energy above the hull may be too high."], "caution": "Some of these results are doubtful; see the notes after them.", "values": {"sites": {"Fe": {"Vzz_1e21_V_per_m2": null}, "Ta": {"Vzz_1e21_V_per_m2": -4.01, "asymmetry": 0.0, "isotope": "181Ta", "quadrupole_coupling_size_MHz": 307, "highest_NQR_line_MHz": 65.8}, "S1": {"Vzz_1e21_V_per_m2": -0.15, "asymmetry": 0.0, "Vzz_axis": "along c", "isotope": "33S", "quadrupole_coupling_size_MHz": 0.247, "highest_NQR_line_MHz": 0.124}, "S2": {"Vzz_1e21_V_per_m2": -3.22, "asymmetry": 0.0, "Vzz_axis": "along c", "isotope": "33S", "quadrupole_coupling_size_MHz": 5.4, "highest_NQR_line_MHz": 2.7}}}, "structure": {"cell": {"a": 3.317, "c": 12.305}, "sites": [["Fe", "1a", 0, 0, 0], ["Ta", "2c", 0, 0, 0.2551], ["S", "2d", "1/3", "2/3", 0.1241], ["S", "2d", "1/3", "2/3", 0.38]], "relaxed_in": "r²SCAN+rVV10", "starting_structure": "a calculated one from the Alexandria database"}, "ground_state": {"method": "r²SCAN+rVV10", "program": "dft", "energy_above_hull_meV_per_atom": 87, "magnetic_order": "antiferromagnetic"}, "notes_on_the_results": {"notes": ["In 10²¹ V/m², Vzz comes out as −0.21 (asymmetry 0.00) at Fe. That isn't given as a value, since it changes much with the k-points.", "At S1, a coarser mesh of k-points changes the gradient by 12%.", "By Löwdin's projections, S1's p orbital along the axis of Vzz holds 1.58 electrons, and the two across it 1.55 each on average; S2's p orbital along the axis of Vzz holds 1.55 electrons, and the two across it 1.43 each on average. These counts move charge from anions to cations, so they compare only between sites with like neighbours, and to about 0.03 electron. In our tests an imbalance of under 0.2 electron followed the gradient poorly.", "At Ta, a coarser mesh of k-points may change the gradient by up to a quarter, or by 0.04 × 10²¹ V/m² where it is small."]}, "run_times": {"this_property": ["r²SCAN+rVV10 single point with electric field gradients, 2 runs (14 atoms, spin-polarised): 28 s (900 k-points) and 28 s (450 k-points) on 16 vCPUs (AMD EPYC).", "r²SCAN+rVV10 single point (14 atoms, 450 k-points, spin-polarised): 27 s on 16 vCPUs (AMD EPYC).", "Together these used 22 vCPU-minutes."]}}